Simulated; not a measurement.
{"formula": "K2Si2O5", "space_group": "Cc", "property": "point defect", "of": {"defect": "Ba on K's site", "site": ["K", "4a", 0, 0.015, 0]}, "method": {"name": "HSE06 supercell at one k-point, with the atoms held where r²SCAN left them after a search in PBEsol, and corrected for its size", "program": "VASP 6.6.1, with our DFT code for the band gap and the permittivities, and pydefect 0.10.1 for the correction"}, "notes": ["Only the nearest neighbours are listed, so longer bonds may be left out.", "The remaining notes are on the crystal's structure and ground state.", "The gap in r²SCAN is typically 20 to 30% too narrow, by our tests."], "caution": "Some of these results are doubtful; see the notes after them.", "structure": {"cell": {"a": 16.445, "b": 11.258, "c": 9.958, "beta": 116.19}, "sites": [["K", "4a", 0, 0.015, 0], ["K", "4a", 0.0221, 0.2366, 0.7626], ["K", "4a", 0.0611, 0.4768, 0.9441], ["K", "4a", 0.1587, 0.2236, 0.6012], ["K", "4a", 0.3106, 0.2318, -0.0035], ["K", "4a", 0.363, 0.2413, 0.4082], ["Si", "4a", 0.1046, 0.2713, 0.2158], ["Si", "4a", 0.2007, 0.0269, 0.3541], ["Si", "4a", 0.2205, 0.4839, 0.8026], ["Si", "4a", 0.3284, 0.0175, 0.7001], ["Si", "4a", 0.3416, 0.4823, 0.6433], ["Si", "4a", 0.446, 0.2525, 0.8028], ["O", "4a", 0.0404, 0.298, 0.3023], ["O", "4a", 0.047, 0.2432, 0.0455], ["O", "4a", 0.1199, 0.058, 0.7625], ["O", "4a", 0.1614, 0.3804, 0.8191], ["O", "4a", 0.1658, 0.3915, 0.2402], ["O", "4a", 0.1791, 0.1705, 0.3202], ["O", "4a", 0.2374, 0.015, 0.5372], ["O", "4a", 0.2557, 0.4411, 0.677], ["O", "4a", 0.2907, 0.0039, 0.828], ["O", "4a", 0.3086, 0.4815, 0.4605], ["O", "4a", 0.3647, 0.1558, 0.7126], ["O", "4a", 0.3818, 0.3959, 0.22], ["O", "4a", 0.4004, 0.0818, 0.2235], ["O", "4a", 0.4155, 0.3716, 0.6954], ["O", "4a", 0.4641, 0.2762, 0.9689]], "relaxed_in": "r²SCAN", "starting_structure": "a measured one from the Crystallography Open Database"}, "values": {"host_band_gap_eV": 6.17, "stable_charges": [1, 0], "further_charges_may_be_stable": true, "transition_levels": [{"charges": "+1/0", "above_valence_band_eV": null, "below_conduction_band_eV": null}]}, "ground_state": {"method": "r²SCAN", "program": "our DFT code", "energy_above_hull_meV_per_atom": 0, "magnetic_order": "none"}, "notes_on_the_results": {"notes": ["Charges from +1 to −1 were calculated, in a supercell of 54 atoms whose images lie 10.0 Å apart. There, at one mean-value k-point, away from Γ, VASP relaxed 13 defect structures with PBEsol, and then, with r²SCAN, the best at each charge that the defect held. A relaxation stops, often at its first step in the second functional, once it is predicted to gain under 4 meV more in the first or 8 meV in the second, and that gain is counted. One that runs out of steps may have up to 50 meV left. The size correction (after Kumagai and Oba) uses a static permittivity of 5.5 to 7.3 by axis. Of three sites it is on the one that is lowest at a charge of +1, by 0.52 and 0.52 eV in PBEsol. Its other charges were started only there, and on another site its levels may differ. Of the six sites that K has, only three were calculated.", "VASP then ran HSE06 on three of the defect's structures and on the perfect cell, with the atoms held. Those are the states that were stable in r²SCAN or might become so, and the hybrid hasn't tested any other charge. The valence-band top is the perfect cell's highest level, moved by r²SCAN's step from its k-point to the true top, and the gap of 6.2 eV is HSE06's by our DFT code.", "As the Fermi level rises through the gap, the defect's charge goes from +1 to 0. (+1/0) isn't settled: at a charge of 0, the search for a trapped electron found only one that has at most a quarter of its orbital on any one atom, and whose depth this method can't give. Such a carrier can still be a small polaron that one atom shares with its neighbours. By r²SCAN or r²SCAN+rVV10, with the self-interaction taken out, most that we examined had over two thirds of their orbital on seven atoms. It isn't known whether the defect can turn negative.", "Counting from the valence-band top, the study from r²SCAN's energies, in the same gap, has (+1/0) not settled.", "At a charge of +1, it has 6 O at 2.61 to 3.08 Å, where K had 7 O at 2.62 to 3.16 Å (of which 2 O are now 3.23 to 3.39 Å away), and lies 0.3 Å off the site.", "In HSE06 some of the charge is in a band at a charge of 0, so that state is left out.", "At a charge of −1 the extra electrons spread widely from each of the search's usual starting structures that settled in PBEsol, whose conduction band lies too low. So four distorted starting structures were relaxed again at a k-point where that band lies 0.67 eV higher. The lowest structure that kept those electrons localised was relaxed in r²SCAN at the usual k-point, and kept them there too.", "These further numbers aren't settled. A state at a charge of 0 isn't counted, since some of the charge is in a band. If it is counted, then by HSE06's own states, at +1, 0 and −1, (+1/0) lies 0.08 eV inside the conduction band. The energy of an electron in a wide orbital depends on the cell. At its one k-point, the perfect crystal's lowest empty level lies 0.56 eV above the conduction-band bottom, and the electron gains up to 0.16 eV by exchange with itself.", "HSE06 often makes so wide a gap too narrow, by a few tenths of an eV or, in the widest, by over 2 eV, so levels may lie further from one edge or both than is given, and one just inside the true gap may be missed.", "Another form of this crystal is 4 meV per atom lower, so this one may be unstable to a distortion that this supercell can't hold."], "on_the_method": {"known_error": "Twenty donors' levels were 0.13 eV from measured ones on average, but the eight deeper than 0.1 eV were 0.3 off and the worst 1.2."}}, "run_times": {"this_property": ["Our DFT code, r²SCAN single point (54 atoms, 12 k-points): 25 s on 16 vCPUs (Intel Xeon).", "Our DFT code, HSE06 single point (54 atoms, 9 k-points): 2.9 min on 32 vCPUs (Intel Xeon).", "Our DFT code, r²SCAN single point with band energies (54 atoms, 3×3×3 k-mesh, bands at 4 k-points): 20 s on 16 vCPUs (Intel Xeon).", "Our DFT code, r²SCAN DFPT Γ-point phonons, permittivity and Born charges with their ground state (54 atoms, 12 k-points, further k-points of its own for the field's response): 6.5 min on 16 vCPUs (Intel Xeon).", "pydefect, finite-size charge corrections, 19 runs: 2 to 4 s each on 4 vCPUs, summing to 43 s.", "Its runs, timed or not, include those on the perfect crystal, and the semilocal search for the defect's structures."]}}